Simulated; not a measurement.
{"formula": "Au14ZnSn", "space_group": "P4/mmm", "property": "Mössbauer parameters", "of": {"nucleus": "197Au"}, "method": {"name": "r²SCAN", "program": "dft", "known_error": "Those of linear gold(I) were 11 to 38% too small, and those of square-planar gold(III) up to 1.9 mm/s off, most of all where the measured one is near zero."}, "notes": ["Spin–orbit coupling is left out, which can move the gradients at and beside Au and Sn. In our tests it moved some heavy elements' by next to nothing, and Bi's in Bi₂Se₃ by over half."], "caution": "Some of these results are doubtful; see the notes after them.", "values": {"sites": {"Au1": {"isomer_shift_mm_per_s": null, "quadrupole_splitting_mm_per_s": -0.11, "Vzz_1e21_V_per_m2": -0.99, "asymmetry": 0, "Vzz_axis": "along c"}, "Au2": {"isomer_shift_mm_per_s": null, "quadrupole_splitting_mm_per_s": 0.38, "Vzz_1e21_V_per_m2": 3.62, "asymmetry": 0, "Vzz_axis": "along c"}, "Au3": {"isomer_shift_mm_per_s": null, "quadrupole_splitting_mm_per_s": -1.1, "Vzz_1e21_V_per_m2": -10.4, "asymmetry": 0.04, "Vzz_axis": "along c"}, "Au4": {"isomer_shift_mm_per_s": null, "quadrupole_splitting_mm_per_s": -0.12}, "Au5": {"isomer_shift_mm_per_s": null, "quadrupole_splitting_mm_per_s": -0.55, "Vzz_1e21_V_per_m2": -5.07, "asymmetry": 0.36, "Vzz_axis": "at right angles to c"}}}, "structure": {"cell": {"a": 5.853, "c": 8.243}, "sites": [["Au", "1a", 0, 0, 0], ["Au", "1c", 0.5, 0.5, 0], ["Au", "2e", 0, 0.5, 0.5], ["Au", "2f", 0, 0.5, 0], ["Au", "8r", 0.2455, 0.2455, 0.2522], ["Zn", "1b", 0, 0, 0.5], ["Sn", "1d", 0.5, 0.5, 0.5]], "relaxed_in": "r²SCAN", "starting_structure": "a calculated one from the Alexandria database"}, "ground_state": {"method": "r²SCAN", "program": "dft", "energy_above_hull_meV_per_atom": 35, "magnetic_order": "none"}, "notes_on_the_results": {"notes": ["The parameters are for atoms at rest. Velocities are for the γ ray of 77.3 keV. The splitting has the sign of eQVzz, for the ground level's tabulated quadrupole moment Q of +547 mb (Stone, IAEA, INDC(NDS)-0833, 2021). A site's number counts its element's sites in the structure's order.", "At Au1 the isomer shift comes out as −0.80 mm/s.", "At Au2 the isomer shift comes out as −0.72 mm/s.", "At Au2, a coarser mesh of k-points changes the quadrupole splitting by 0.07 mm/s.", "At Au3 the isomer shift comes out as −0.01 mm/s.", "At Au4 the isomer shift comes out as −1.05 mm/s.", "At Au4, a coarser mesh of k-points changes the quadrupole splitting by 0.05 mm/s.", "So its gradient, in 10²¹ V/m², isn't given as a value: Vzz = −1.16 at right angles to c (towards a neighbouring Au) and η = 0.27.", "At Au5 the isomer shift comes out as −0.45 mm/s.", "At Au5, a coarser mesh of k-points changes the quadrupole splitting by 0.03 mm/s.", "By Löwdin's projections in the DFT code, Au2's d orbitals hold 9.80 electrons, and dxy + dx²−y² − (dxz + dyz)/2 − dz² is 0.00, with z along the axis of Vzz; Au3's d orbitals hold 9.75 electrons, and dxy + dx²−y² − (dxz + dyz)/2 − dz² is −0.02, with z along the axis of Vzz; Au5's d orbitals hold 9.76 electrons, and dxy + dx²−y² − (dxz + dyz)/2 − dz² is −0.01, with z along the axis of Vzz. These counts move charge from anions to cations, so they compare only between sites with like neighbours, and to about 0.03 electron. A positive imbalance makes Vzz more positive, but uneven p orbitals, which aren't counted, often outweigh it.", "The isomer shift is against a source in Pt, from the density at the nucleus by a straight line that is fitted to the measured shifts of 12 sites. It misses those by nearly a fifth of their range, so the shift isn't given as a value."]}, "run_times": {"this_property": ["r²SCAN single point with electric field gradients (16 atoms, 640 k-points): 67 s on 4 vCPUs (Intel Xeon).", "r²SCAN single point with electric field gradients on a coarser k-mesh as a check (16 atoms, 288 k-points): 34 s on 4 vCPUs (Intel Xeon).", "r²SCAN single point (16 atoms, 768 k-points): 59 s on 16 vCPUs (Intel Xeon).", "Together these used 22 vCPU-minutes."]}}